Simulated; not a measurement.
{"formula": "Sr2NpMoO6", "space_group": "P2_1/c", "property": "Mössbauer parameters", "of": {"nucleus": "237Np"}, "method": {"name": "r²SCAN", "program": "dft", "known_error": "In our tests its isomer shifts missed 6 measured ones by 6 mm/s on average, of a range of 92."}, "notes": ["The parameters are for atoms at rest. They are calculated with harder PAW data than usual. Velocities are for the γ ray of 59.54 keV. They are calculated without the U, on the structure and in the magnetic order that r²SCAN+U gave. The coupling is eQVzz, for the ground level's tabulated quadrupole moment Q of +3886 mb (Stone, IAEA, INDC(NDS)-0833, 2021).", "The isomer shift is against NpAl₂, from the density at the nucleus by a straight line that is fitted to the measured shifts of 6 sites. So few sites, of which only one is in a metal, make the known error itself unsure. The one of Np(VI) was missed by 16 mm/s when it was left out of the fit. We haven't compared this nucleus's calculated couplings with measured ones.", "Spin–orbit coupling is left out, which can move the gradients at and beside Np. In our tests it moved some heavy elements' by next to nothing, and Bi's in Bi₂Se₃ by over half.", "The gradients are those of the magnetic state, whose order, uneven filling of the orbitals or slight distortion can give a site a gradient or an asymmetry that the structure's symmetry forbids.", "The remaining notes are on the crystal's structure and ground state.", "The ground state's moments on neptunium are the spins alone, without the orbital moments that spin–orbit coupling brings. The real moments on neptunium, and their order, may be quite different, or they may vanish.", "The gap in r²SCAN+U may be too narrow, but a U on Mo or W can also open a gap in a crystal that is really a metal.", "r²SCAN+U can choose the wrong magnetic order, or give one to a crystal that really has none."], "caution": "The crystal's structure or ground state is in some doubt; see the notes after the results.", "structure": {"cell": {"a": 5.827, "b": 5.926, "c": 10.104, "beta": 125.01}, "sites": [["Sr", "4e", 0.2598, 0.0397, 0.7505], ["Np", "2a", 0, 0, 0], ["Mo", "2d", 0.5, 0, 0.5], ["O", "4e", 0.1671, 0.0272, 0.2516], ["O", "4e", 0.2538, 0.7074, 0.0446], ["O", "4e", 0.3379, 0.211, 0.0445]], "relaxed_in": "r²SCAN+U (U = 1 eV on Np and 2.7 eV on Mo)", "starting_structure": "a calculated one from the Alexandria database"}, "values": {"sites": {"Np": {"isomer_shift_mm_per_s": -32, "quadrupole_coupling_mm_per_s": null}}}, "ground_state": {"method": "r²SCAN+U", "program": "dft", "energy_above_hull_meV_per_atom": 33, "magnetic_order": "ferromagnetic"}, "notes_on_the_results": {"notes": ["At Np the calculation gives a quadrupole coupling eQVzz of +15.66 mm/s, from Vzz = +8.01 at 75° to its shortest bond (to O) and η = 0.73, with Vzz in 10²¹ V/m².", "No quadrupole coupling is given as a value, since the f shell may be partly filled, and this calculation can't be relied on for which of its orbitals are filled.", "No hyperfine field is given, since at Np it usually comes mostly from the 5f electrons' orbital moment, which needs spin–orbit coupling.", "The remaining notes are on the crystal's structure and ground state.", "The electrons with a U may settle in several states, and this is the lowest that a search found in this cell."]}, "run_times": {"this_property": ["r²SCAN single point (20 atoms, 36 k-points, spin-polarised): 2.0 min on 4 vCPUs (Intel Xeon).", "r²SCAN single point (20 atoms, 150 k-points, spin-polarised): 1.7 min on 16 vCPUs (Intel Xeon).", "r²SCAN single point with electric field gradients (20 atoms, 150 k-points, spin-polarised, 800 eV cutoff): 2.6 min on 16 vCPUs (Intel Xeon).", "Together these used 77 vCPU-minutes."]}}